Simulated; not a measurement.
{"material": "amorphous Hf₉₄Nb₆ oxide", "family": "optical oxide films and glasses", "design": {"base": "Hf", "second": "Nb", "second_percent": 6, "third": null, "third_percent": 0, "fourth": null, "fourth_percent": 0}, "nominal_atomic_percent": {"Hf": 31.02, "Nb": 1.98, "O": 67.0}, "method": "One cell of this glass, which learned potentials quenched from the melt and DFT then relaxed. One cell's values scatter about the glass's. Springs kept the hot anions from pairing. So fast a quench leaves more disorder than a real glass has, and the composition may really crystallise or unmix. VASP then calculated the cells in r²SCAN+rVV10 at one k-point, without spin. A cell counts as relaxed if no force is over 0.15 eV/Å. A learned potential proposes how the ions follow a strain or a field, and directions in which it slides are pinned. That can leave one cell's modulus a fifth too high. The moduli are Voigt's averages, an upper bound. Neighbours are counted within 1.32 times the cation's usual distance to its three nearest anions, and their means are over the cations. The mean bond length averages each kind of bond's median. The formation energy is from the elements' crystals and molecules, whose runs had their own cutoff and k-meshes, with no correction. The electrons' responses are plain r²SCAN's. The spectrum is of independent electrons on a finer mesh, with the empty bands raised by HSE06's shift. Tauc's line is fitted where α is 30,000 to 200,000 per cm, and no gap is given where it ends well below the cells' lowest transitions. The index is at 633 nm, from ε∞ in a finite field, with that spectrum's dispersion.", "check_against_measurements": {"summary": "Against measurements on dense films and bulk glasses of oxides and oxynitrides, this method's mean error, and its root-mean-square error in a change, were: density 1% low and 5% (45 cases); Young's modulus 18% low and 21% (29 cases); index 1% high and 3% (34 cases); dielectric constant κ 3% low and 37% (76 cases); Tauc gap 13% low and 23% (31 cases, and 1 with no value). Over amorphous materials of all sorts, they were 1% high and 2% for 50 bond lengths, and 1% high and 13% for 53 coordination numbers. No formation energy or thermal conductivity was compared.", "properties": {"density": {"bar": "met", "least_change_taken_as_resolved": "12%"}, "Young's modulus": {"bar": "missed, with an error in a change of 21% (23% among films), against a bar of 11% and 64% for predicting no change", "least_change_taken_as_resolved": "26%"}, "refractive index": {"bar": "missed, with an error in a change of 4.1% among films, against a bar of 3.5% and 19% for predicting no change", "least_change_taken_as_resolved": "7%"}, "dielectric constant κ": {"bar": "missed, with an error in a change of 37% (45% among films), against a bar of 15% and 90% for predicting no change", "least_change_taken_as_resolved": "57%"}, "Tauc gap": {"bar": "missed, with an error in a change of 23%, against a bar of 9% and 39% for predicting no change", "least_change_taken_as_resolved": "26%"}, "mean bond length": {"bar": "missed, with an error in a change of 2.7% among films, against a bar of 2% and 22% for predicting no change", "least_change_taken_as_resolved": "4%"}, "mean coordination number": {"bar": "missed, with an error in a change of 13% (15% among films), against a bar of 10% and 69% for predicting no change", "least_change_taken_as_resolved": "17%"}}}, "atoms_in_the_cell": {"Hf": 31, "Nb": 2, "O": 67}, "density_g_per_cm3": 9.443, "youngs_modulus_gpa": 158.435, "mean_coordination": 6.455, "mean_bond_length_angstrom": 2.097, "formation_energy_ev_per_atom": -3.686, "bulk_modulus_gpa": 149.59, "shear_modulus_gpa": 59.855, "failures": [], "structure_from_the_learned_potential": {"cubic_cell_side_angstrom": 10.641, "positions_angstrom": {"Hf": [[7.35, 6.426, 4.525], [4.954, 7.669, 2.492], [10.604, 9.959, 9.086], [8.5, 0.562, 5.27], [3.659, 6.701, 10.327], [5.458, 9.268, 5.468], [2.231, 3.784, 10.248], [5.006, 1.53, 6.673], [1.642, 0.631, 6.521], [5.367, 4.234, 1.972], [0.089, 1.502, 1.096], [8.103, 3.466, 5.741], [0.504, 9.704, 3.993], [2.603, 4.101, 6.345], [8.28, 8.28, 7.299], [3.535, 1.597, 3.495], [9.134, 4.766, 2.322], [3.632, 9.508, 8.332], [8.075, 5.218, 9.527], [5.295, 3.649, 9.099], [0.769, 6.774, 8.664], [5.124, 0.812, 0.469], [7.812, 1.073, 9.178], [5.095, 6.359, 7.347], [7.938, 9.29, 2.658], [7.716, 1.891, 2.408], [10.531, 5.926, 5.433], [10.095, 7.443, 1.264], [6.64, 8.401, 10.361], [2.377, 9.789, 1.248], [2.715, 7.47, 5.129]], "Nb": [[2.157, 4.826, 2.759], [10.238, 3.035, 8.23]], "O": [[4.374, 3.431, 7.1], [3.768, 5.766, 5.93], [0.442, 2.911, 10.091], [0.408, 5.666, 2.22], [9.034, 4.968, 4.337], [1.528, 0.562, 2.769], [4.581, 0.545, 4.844], [7.29, 3.946, 2.582], [9.457, 2.963, 1.668], [9.929, 5.347, 8.741], [8.857, 6.923, 5.893], [8.547, 3.235, 9.248], [6.044, 9.279, 1.571], [7.444, 9.715, 6.095], [4.034, 2.526, 10.344], [6.504, 5.077, 8.175], [1.711, 3.193, 1.582], [7.173, 0.311, 3.592], [3.567, 4.999, 1.096], [5.068, 7.762, 8.939], [4.041, 8.58, 4.065], [8.679, 7.102, 2.877], [9.194, 9.412, 4.259], [10.244, 8.174, 7.707], [8.726, 1.929, 7.19], [8.864, 5.805, 0.628], [2.547, 2.206, 5.395], [1.427, 4.638, 4.564], [2.034, 9.65, 5.286], [6.71, 4.853, 5.543], [3.696, 3.658, 3.37], [7.765, 7.283, 9.013], [0.161, 8.141, 10.169], [1.187, 0.089, 0.01], [3.959, 8.196, 6.608], [8.654, 10.0, 8.391], [3.759, 10.124, 10.254], [6.415, 7.422, 6.281], [8.47, 8.636, 0.771], [3.306, 0.874, 7.665], [6.079, 1.946, 8.445], [7.075, 1.544, 0.48], [6.349, 10.28, 9.772], [3.926, 5.172, 8.948], [5.555, 6.91, 0.622], [3.878, 0.245, 2.005], [2.585, 7.734, 8.992], [1.408, 6.109, 6.786], [1.619, 9.747, 7.926], [1.654, 3.669, 8.067], [6.75, 1.926, 5.734], [5.747, 5.915, 3.125], [10.01, 4.054, 6.548], [0.367, 1.285, 7.972], [1.657, 5.709, 10.246], [0.704, 8.772, 2.144], [5.301, 10.196, 7.252], [9.274, 0.424, 2.127], [3.036, 6.401, 3.301], [8.747, 2.346, 4.228], [6.293, 4.33, 0.079], [6.546, 8.273, 3.871], [10.566, 0.561, 5.343], [5.39, 2.155, 2.284], [3.267, 7.984, 1.256], [0.74, 7.559, 4.594], [9.552, 0.825, 10.172]]}}, "structure_relaxed_by_dft": {"cubic_cell_side_angstrom": 10.609, "positions_angstrom": {"Hf": [[7.315, 6.428, 4.514], [4.931, 7.657, 2.488], [10.58, 9.95, 9.056], [8.478, 0.569, 5.261], [3.652, 6.679, 10.293], [5.441, 9.253, 5.445], [2.233, 3.772, 10.196], [4.98, 1.54, 6.642], [1.642, 0.633, 6.508], [5.344, 4.213, 1.974], [0.092, 1.516, 1.096], [8.064, 3.475, 5.723], [0.496, 9.675, 3.986], [2.598, 4.102, 6.323], [8.257, 8.26, 7.27], [3.517, 1.582, 3.479], [9.079, 4.747, 2.313], [3.639, 9.471, 8.297], [8.05, 5.2, 9.502], [5.278, 3.619, 9.087], [0.775, 6.756, 8.626], [5.12, 0.754, 0.498], [7.781, 1.061, 9.149], [5.101, 6.305, 7.302], [7.929, 9.264, 2.64], [7.682, 1.879, 2.413], [10.492, 5.903, 5.38], [10.086, 7.402, 1.247], [6.623, 8.368, 10.322], [2.355, 9.755, 1.241], [2.698, 7.457, 5.129]], "Nb": [[2.153, 4.813, 2.745], [10.19, 3.032, 8.213]], "O": [[4.37, 3.445, 7.083], [3.759, 5.75, 5.889], [0.436, 2.909, 10.06], [0.39, 5.64, 2.243], [8.969, 4.957, 4.33], [1.524, 0.568, 2.76], [4.574, 0.537, 4.822], [7.248, 3.925, 2.607], [9.402, 2.953, 1.648], [9.905, 5.31, 8.712], [8.846, 6.919, 5.866], [8.504, 3.215, 9.23], [6.018, 9.289, 1.543], [7.418, 9.695, 6.074], [4.022, 2.517, 10.341], [6.495, 5.038, 8.161], [1.703, 3.176, 1.578], [7.147, 0.307, 3.593], [3.555, 4.988, 1.092], [5.066, 7.715, 8.907], [4.024, 8.559, 4.056], [8.655, 7.087, 2.872], [9.163, 9.38, 4.252], [10.226, 8.159, 7.688], [8.697, 1.932, 7.163], [8.842, 5.786, 0.628], [2.569, 2.2, 5.389], [1.416, 4.592, 4.543], [2.039, 9.625, 5.279], [6.661, 4.875, 5.564], [3.684, 3.647, 3.366], [7.752, 7.254, 8.979], [0.193, 8.129, 10.141], [1.184, 0.111, 0.002], [3.959, 8.164, 6.592], [8.63, 9.978, 8.351], [3.746, 10.072, 10.231], [6.405, 7.415, 6.265], [8.45, 8.592, 0.758], [3.303, 0.879, 7.657], [6.056, 1.929, 8.406], [7.052, 1.517, 0.484], [6.322, 10.235, 9.718], [3.906, 5.134, 8.93], [5.548, 6.887, 0.63], [3.863, 0.21, 2.02], [2.59, 7.687, 8.928], [1.404, 6.095, 6.738], [1.627, 9.722, 7.91], [1.653, 3.67, 8.046], [6.725, 1.942, 5.704], [5.721, 5.905, 3.121], [9.98, 4.048, 6.521], [0.363, 1.283, 7.95], [1.643, 5.7, 10.227], [0.699, 8.746, 2.142], [5.292, 10.176, 7.224], [9.251, 0.412, 2.127], [3.026, 6.388, 3.291], [8.732, 2.347, 4.214], [6.286, 4.312, 0.094], [6.52, 8.262, 3.845], [10.544, 0.566, 5.331], [5.368, 2.132, 2.288], [3.253, 7.957, 1.244], [0.734, 7.546, 4.567], [9.517, 0.833, 10.144]]}}, "run_times": ["melt and quench on the learned potential PET-MAD-S 1.6, 4 runs (100 atoms): 3,300 to 4,284 s each on 4 vCPUs (Intel Xeon).", "r²SCAN+rVV10 relaxation in VASP, 6 runs (100 atoms): 268 to 524 s each on 16 vCPUs (AMD EPYC, Intel Xeon).", "r²SCAN response to a field in VASP, 4 runs (100 atoms): 1,040 to 2,242 s each on 16 vCPUs (AMD EPYC, Intel Xeon).", "r²SCAN+rVV10 force constants in VASP, 4 runs (100 atoms): 522 to 935 s each on 16 vCPUs (AMD EPYC, Intel Xeon).", "r²SCAN+rVV10 elastic constants in VASP, 6 runs (100 atoms): 905 to 1,757 s each on 16 vCPUs (AMD EPYC, Intel Xeon).", "HSE06 levels in VASP, 4 runs (100 atoms): 203 to 335 s each on 16 vCPUs (AMD EPYC, Intel Xeon).", "r²SCAN optical spectrum in VASP, 4 runs (100 atoms): 559 to 708 s each on 16 vCPUs (AMD EPYC, Intel Xeon).", "melt and quench on the learned potential PET-MAD-S 1.6 (with VASP's single points, to correct its pressure), 2 runs (100 atoms): 9,085 to 9,542 s each on 4 vCPUs (AMD EPYC)."]}